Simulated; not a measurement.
{"formula": "RbNaO", "space_group": "P4/nmm", "property": "electric field gradients and quadrupole couplings", "method": {"name": "r²SCAN", "program": "dft", "known_error": "In our tests on 74 crystals, 83 quadrupole couplings of various elements lay typically 10% from the measured ones, and within 25% four times in five, though small ones can be far off."}, "notes": ["The gradients are for atoms at rest. Vzz is the tensor's principal value of largest size. A coupling is the size of eQVzz/h, for the isotope's tabulated quadrupole moment Q (Stone, IAEA, INDC(NDS)-0833, 2021).", "The remaining notes are on the crystal's structure and ground state.", "The gap in r²SCAN is typically 20 to 30% too narrow, by our tests."], "caution": "The crystal's structure or ground state is in some doubt; see the notes after the results.", "structure": {"origin_choice": 2, "cell": {"a": 4.05, "c": 6.498}, "sites": [["Rb", "2c", 0.25, 0.25, 0.357], ["Na", "2a", 0.75, 0.25, 0], ["O", "2c", 0.25, 0.25, 0.8063]], "relaxed_in": "r²SCAN", "starting_structure": "a calculated one from the Materials Project"}, "values": {"sites": {"Rb": {"Vzz_1e21_V_per_m2": -0.101, "asymmetry": 0.0, "isotope": "87Rb", "quadrupole_coupling_size_MHz": 0.325, "highest_NQR_line_MHz": 0.163}, "Na": {"Vzz_1e21_V_per_m2": 0.61, "asymmetry": 0.0, "Vzz_axis": "along c", "isotope": "23Na", "quadrupole_coupling_size_MHz": 1.52, "highest_NQR_line_MHz": 0.762}, "O": {"Vzz_1e21_V_per_m2": 0.25, "asymmetry": 0.0, "isotope": "17O", "quadrupole_coupling_size_MHz": 0.155, "highest_NQR_line_MHz": 0.046}}}, "ground_state": {"method": "r²SCAN", "program": "dft", "energy_above_hull_meV_per_atom": 0, "magnetic_order": "none"}, "notes_on_the_results": {"notes": ["The remaining notes are on the crystal's structure and ground state.", "Learned potentials relaxed some other structures of this formula and put them higher, and DFT didn't calculate them, so one may still be lower."]}, "run_times": {"this_property": ["r²SCAN single point with electric field gradients (6 atoms, 384 k-points): 4 s on 4 vCPUs (AMD EPYC)."]}}